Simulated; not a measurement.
{"formula": "TlNdS2", "space_group": "R-3m", "property": "band gap", "method": {"name": "HSE06, without phonons or spin–orbit coupling, but for the values that name the coupling", "program": "our DFT code", "known_error": "In our tests on six semiconductors with 4f electrons in the core, HSE06's gap was narrower than the measured one, mostly an edge of absorption, by 0.35 eV on average and by up to 0.6."}, "notes": ["Real 4f levels can lie within the gap, and absorb light below it.", "Coordinates of k are in the reciprocal axes of the conventional cell.", "The remaining notes are on the crystal's structure and ground state.", "Nd is calculated as trivalent, with its 4f electrons held in the core, so their moment and levels are left out. Its PAW file is pslibrary's, regenerated with an added f projector that was set by agreement with VASP.", "The ground state's values with spin–orbit coupling are our DFT code's without it, plus the changes that VASP finds in r²SCAN, since our DFT code can't add it with our PAW files that hold 4f electrons in the core."], "values": {"band_gap_eV": 2.16, "gap_type": "indirect", "valence_top_at": "zone-boundary point k = (0, 0, 1.5)", "conduction_bottom_at": "zone-boundary point k = (0, 0.5, 1)", "least_direct_gap_eV": 3.0, "least_direct_gap_at": "zone-boundary point k = (0.5, 0, 0.5)", "band_gap_with_spin_orbit_eV": 2.15, "least_direct_gap_with_spin_orbit_eV": 2.98}, "structure": {"cell": {"a": 4.145, "c": 22.288}, "sites": [["Tl", "3a", 0, 0, 0], ["Nd", "3b", 0, 0, 0.5], ["S", "6c", 0, 0, 0.2358]], "relaxed_in": "r²SCAN+rVV10", "starting_structure": "a calculated one from the Materials Project"}, "ground_state": {"method": "r²SCAN+rVV10", "program": "our DFT code", "energy_above_hull_meV_per_atom": 0, "band_gap_eV": 1.74, "band_gap_with_spin_orbit_eV": 1.73, "magnetic_order_without_4f_moments": "none"}, "notes_on_the_results": {"notes": ["The gap with spin–orbit coupling is HSE06's, less the 0.01 eV that the coupling takes from the gap in VASP's r²SCAN on this structure. That is only an estimate. The least direct gap with it is estimated in the same way. The coupling can't be added in our DFT code, since our PAW files with 4f electrons in the core are only scalar-relativistic."]}, "run_times": {"this_property": ["Our DFT code, HSE06 single point with band energies, 2 runs (4 atoms, 100 k-points): 1.7 min (bands at 1 k-point) and 2.2 min (bands at 3 k-points) on 16 vCPUs (AMD EPYC)."]}}